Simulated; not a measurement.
{"formula": "K2CrO4", "space_group": "Pnma", "property": "the optical frequencies, with the atoms that move in each", "method": {"name": "lattice dynamics at Γ, starting from the crystal as relaxed in HSE06+D3", "program": "our DFT code", "run_in": "HSE06+D3", "as_run": ["Our DFT code calculated the vibrations at Γ by perturbation theory in HSE06+D3, for the relaxed crystal. The force constants come from a coarser k-mesh than usual, and are corrected by the change that r²SCAN shows between the two."], "in_general": "The harmonic frequencies at the zone centre of the primitive cell are calculated in the ground state's own method and magnetic order, for a metal or an insulator. They leave out the longitudinal shift, anharmonicity and the rest of the zone, so they can't show that a crystal is stable. Against 15 or more crystals' measurements, r²SCAN's and HSE06's highest frequency was typically 2 or 3% off, more if soft. Our DFT code gives the force constants, or VASP the forces on displaced atoms, from which our own scripts take them. The scripts impose the crystal's symmetry and the acoustic sum rule, and find the modes."}, "notes": ["Our DFT code calculated the vibrations at Γ by perturbation theory in HSE06+D3, for the relaxed crystal. The force constants come from a coarser k-mesh than usual, and are corrected by the change that r²SCAN shows between the two."], "values": {"lowest_optical_vibration_at_Γ_in_cm⁻¹": 33, "highest_vibration_at_Γ_without_the_longitudinal_shift_in_cm⁻¹": 1012}, "structure": {"cell": {"a": 7.56, "b": 5.795, "c": 10.251}, "sites": [["K", "4c", 0.0153, 0.25, 0.198], ["K", "4c", 0.3354, 0.25, 0.9128], ["Cr", "4c", 0.2699, 0.25, 0.5774], ["O", "4c", 0.2026, 0.25, 0.4264], ["O", "4c", 0.4838, 0.25, 0.5837], ["O", "8d", 0.1927, 0.0216, 0.6493]], "relaxed_in": "HSE06+D3", "starting_structure": "a measured one from the Crystallography Open Database"}, "notes_on_the_results": {"notes": ["Optical vibrations at Γ in cm⁻¹, each with the element that has the largest share of its kinetic energy: 33 (57% O), 34 (57% O), 47 (81% O), 56 (55% O), 59 (92% O), 61 (37% O), 63 (67% O), 70 (61% O), 74 (54% K), 82 (60% O), 90 (81% K), 90 (34% O), 91 (39% O), 97 (83% O), 97 (74% K), 98 (44% O), 100 (64% K), 101 (77% K), 111 (66% K), 113 (74% O), 117 (67% K), 117 (90% O), 118 (73% K), 118 (57% O), 119 (44% K), 125 (51% O), 126 (66% K), 126 (78% K), 126 (58% O), 132 (78% O), 138 (53% K), 141 (90% K), 144 (63% K), 145 (52% K), 150 (67% K), 151 (69% K), 152 (75% K), 154 (58% K), 163 (73% K), 165 (79% K), 169 (86% K), 176 (65% K), 180 (61% K), 188 (88% K), 188 (78% K), 363 (100% O), 365 (99% O), 369 (99% O), 369 (100% O), 371 (100% O), 374 (100% O), 375 (99% O), 382 (99% O), 407 (76% O), 410 (76% O), 412 (77% O), 412 (75% O), 414 (78% O), 415 (78% O), 415 (78% O), 420 (78% O), 426 (78% O), 428 (80% O), 430 (81% O), 431 (78% O), 933 (67% O), 945 (74% O), 946 (66% O), 946 (66% O), 946 (66% O), 949 (66% O), 951 (77% O), 951 (82% O), 959 (99% O), 961 (91% O), 961 (89% O), 962 (83% O), 976 (66% O), 980 (69% O), 995 (67% O), 1012 (69% O). In a polar crystal these are the transverse frequencies.", "Each element's frequency in cm⁻¹, if one of its atoms moved in every primitive cell, all in step, with the other atoms held, as a root mean square over sites and directions: K 132, Cr 595 and O 540. The root mean square of all the frequencies at Γ, with the three acoustic ones as zero, is 471 cm⁻¹."]}, "run_times": {"this_calculation": ["Our DFT code, HSE06+D3 DFPT Γ-point phonons with their ground state (28 atoms, 12 k-points): 21 min on 32 vCPUs (AMD EPYC).", "Our DFT code, r²SCAN DFPT Γ-point phonons with their ground state, 2 runs (28 atoms): 7.5 min (24 k-points) and 8.9 min (12 k-points) on 16 vCPUs (AMD EPYC).", "Together these used 15 vCPU-hours."]}}